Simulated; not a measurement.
{"material": "amorphous SiO₂/largely crystalline HfO₂ with an oxide layer of 50% Ga and 50% Sc, at 3.6×10¹⁴ cations/cm²", "family": "thinner and thicker dipole layers between amorphous silica and largely crystalline hafnia", "design": {"dopant": "Sc", "codopant": "Ga", "share": 50, "cations": 4}, "added_cations_1e14_per_cm2": {"Ga": 1.81, "Sc": 1.81}, "method": "Learned potentials made this structure. NEP89 quenched the two films, and PET-MAD relaxed them, and then, with every mass set to 25 u, melted the middle of the stack at 5000 K, held it at 3200 K for 4.5 ps, cooled it to 1400 K in 9 ps and then to 100 K, and relaxed it. r²SCAN at 500 eV (PAW, Γ point, dipole correction) then relaxed it for up to 12 steps, towards 0.12 eV/Å. Atoms tagged 0 stayed where the potentials put them, and those tagged 2 moved as one body. The undoped stacks' and crystalline oxides' values were calculated beforehand in the DFT code, with the same PAW files. A threshold shift is the vacuum step of a blank, which is the same stack with a layer of HfO₂, less this stack's. The blank's layer has as many cations as this one. What HSE06 adds to the blank is taken from a blank with eight. No cell was tested for whether bonds still join the silica to the hafnia.", "check_against_measurements": "At this dose the method failed its check. With La, Al and Y, mean shifts from the blank were 0.165 V off, where predicting no shift gives 0.166, though the three came out in the measured order. From the stack with no layer, which wasn't the check's zero, they were 0.05 V off. The measured values were interpolated or scaled from other doses, and the other elements and quantities are unchecked at this one. No measured shift was compared for Ga. Measured with Sc alone, in other stacks: −0.05 V for a whole film of its oxide, with fixed charge taken out (Adachi et al., ECS Transactions 11(4), 157, 2007).", "limits": "There is no silicon channel, gate metal or fixed charge, and the layer was put at the interface by hand. The potentials have no explicit long-range electrostatics. PET-MAD's energies favour large dipoles more than r²SCAN's do, so it probably exaggerates differences between layers. The slab's free faces can set its gap. The melt's height is fixed by an assumed volume for each oxide, which the added thickness mostly repeats.", "note": "This is one small glass. Its step scatters from glass to glass by 0.6 to 1.2 V, depending on the layer, so only the mean of many is a prediction. A state's shares are as the DFT code divides it among the atoms, and another division would give other shares.", "zero_of_the_shifts": "The blank only adds HfO₂ to HfO₂, which should shift nothing, yet its vacuum step lies 0.21 ± 0.05 V from that of the stack with no layer, for an unknown cause. So the zero of these shifts is unsure by about that much, and those from the blank were mostly more negative than the measured ones. This layer's mean shift is negative from the blank and positive from the stack with no layer, so the calculation doesn't show which way it moves a threshold.", "threshold_shift_of_all_cells_V": {"mean": -0.055, "standard_error": 0.077, "cells": 127, "mean_from_the_stack_with_no_layer": 0.153}, "r2SCAN": {"vacuum_step_hafnia_less_silica_eV": -1.899, "slab_gap_eV": 4.166, "highest_filled_state_shares": {"Si": 0.04, "O": 0.94, "Hf": 0.0, "Sc": 0.02, "Ga": 0.0}, "lowest_empty_state_shares": {"Si": 0.0, "O": 0.43, "Hf": 0.5, "Sc": 0.0, "Ga": 0.07}, "threshold_shift_V": -0.04, "largest_force_left_eV_per_angstrom": 0.115, "dopants": {"Ga": {"effective_coordination_number": 4.99, "oxygen_bond_angstrom": 1.949, "share_of_its_oxygens_on_Si": 0.0, "share_of_its_oxygens_on_Hf": 1.0}, "Sc": {"effective_coordination_number": 3.87, "oxygen_bond_angstrom": 2.016, "share_of_its_oxygens_on_Si": 0.56, "share_of_its_oxygens_on_Hf": 0.44}}, "Si_O_Si_bridges": 43, "oxygens_on_one_Si": 10, "O_O_bonds": 0}, "structure_from_the_learned_potentials": {"cell_angstrom": [10.5, 10.5, 28.0], "elements": "Si O O Si O O O O O O O O O O Si O O O O Si O Si O Si O O O Si O O Si O Si Si O O O O O Si O O Si Si Si Si Si O O O O O O Si Si O O O Si Si Si Si O O O O O O Si Si O O O O O Hf O O Hf Hf O O O Hf Hf O Hf O Hf O O Hf O O O O O O O O O O Hf Hf O Hf O Hf Hf Hf O O Hf O O O O O O O O Hf O O O O O O Hf O O Hf O Hf Hf O Hf O Hf Hf Hf O O O O O Sc O Ga O Ga O O Sc", "tags": "0110000011001011011111110101001001100110111010111110011011000011000001101222211212122212221112222212212111211111211122111211212112221111222121221111111111", "positions_angstrom": [[5.218, 5.362, 8.205], [0.732, 6.004, 12.217], [8.341, 3.6, 9.514], [4.324, 3.213, 6.316], [1.137, 1.319, 6.131], [6.629, 0.207, 6.334], [0.399, 10.289, 8.286], [4.559, 6.758, 7.646], [3.243, 3.087, 10.071], [1.522, 0.825, 13.247], [2.836, 3.386, 5.674], [2.194, 7.564, 6.861], [0.837, 8.649, 10.333], [7.838, 1.337, 8.451], [1.69, 2.932, 9.61], [9.342, 5.831, 10.359], [4.456, 1.588, 6.444], [8.83, 8.979, 9.747], [4.989, 4.524, 13.846], [8.438, 0.51, 12.2], [5.329, 5.803, 9.793], [4.433, 9.798, 9.632], [4.032, 0.538, 10.607], [4.438, 2.142, 10.662], [0.028, 6.51, 5.713], [10.035, 0.158, 11.891], [10.154, 7.907, 7.867], [9.623, 6.097, 11.924], [5.563, 3.87, 5.44], [4.366, 4.037, 7.738], [0.616, 1.431, 12.039], [4.326, 9.26, 6.493], [7.028, 4.199, 6.141], [9.567, 4.646, 9.29], [9.372, 7.723, 12.072], [3.38, 8.829, 8.858], [7.637, 2.713, 6.35], [5.319, 8.644, 10.335], [2.79, 8.597, 12.51], [1.472, 2.885, 6.41], [2.505, 4.021, 12.867], [7.145, 7.177, 11.063], [5.546, 7.096, 10.808], [0.607, 7.782, 6.543], [1.628, 5.284, 13.401], [0.201, 0.11, 6.664], [8.198, 8.4, 11.115], [4.594, 2.506, 12.216], [8.409, 1.004, 13.741], [7.618, 9.638, 11.996], [4.742, 6.862, 12.192], [1.792, 2.91, 8.002], [9.182, 0.542, 6.353], [3.945, 3.403, 13.405], [7.465, 2.254, 9.738], [9.522, 5.233, 7.763], [5.855, 2.497, 9.895], [1.21, 1.678, 10.556], [10.381, 8.952, 9.099], [7.81, 1.194, 6.849], [5.103, 0.162, 6.886], [3.623, 8.076, 7.432], [0.516, 4.051, 9.767], [7.926, 1.603, 11.147], [5.194, 0.178, 8.493], [0.514, 9.245, 5.829], [6.644, 5.122, 7.436], [0.252, 3.848, 5.937], [9.777, 5.136, 6.175], [3.666, 7.501, 13.264], [0.446, 8.356, 14.342], [8.309, 4.967, 5.454], [9.4, 7.117, 17.203], [5.5, 8.479, 20.736], [5.501, 5.76, 20.551], [2.003, 7.015, 22.133], [2.002, 5.761, 20.551], [5.994, 1.927, 17.605], [8.871, 5.602, 18.447], [5.498, 1.759, 22.125], [7.448, 9.966, 18.847], [3.748, 0.466, 22.489], [0.135, 9.744, 18.834], [7.249, 9.597, 21.022], [0.25, 4.352, 21.039], [1.997, 3.234, 20.743], [2.302, 5.918, 18.307], [7.246, 2.906, 22.559], [8.996, 1.759, 22.127], [8.999, 3.238, 20.746], [8.489, 1.422, 17.144], [2.145, 1.222, 15.189], [4.183, 6.838, 17.749], [7.248, 8.161, 22.555], [1.993, 0.511, 20.538], [9.003, 5.765, 20.557], [8.996, 0.512, 20.538], [2.001, 8.481, 20.735], [3.016, 10.223, 16.196], [0.247, 2.906, 22.56], [5.498, 0.508, 20.537], [3.753, 4.611, 18.949], [3.749, 4.349, 21.032], [0.2, 8.398, 16.207], [0.308, 4.862, 18.896], [5.54, 5.436, 18.377], [3.751, 8.163, 22.554], [1.771, 0.396, 18.27], [5.623, 0.251, 18.386], [0.516, 3.339, 17.316], [6.938, 6.917, 15.445], [8.747, 9.333, 16.0], [5.5, 7.013, 22.134], [1.896, 7.722, 17.154], [1.87, 4.729, 16.904], [3.66, 10.078, 18.812], [7.246, 0.465, 22.494], [3.753, 5.718, 22.506], [0.205, 1.818, 18.665], [5.667, 9.226, 16.982], [10.274, 2.725, 12.489], [3.75, 9.598, 21.018], [7.102, 6.836, 18.409], [7.271, 4.346, 18.966], [7.25, 5.718, 22.512], [0.537, 4.842, 14.507], [9.0, 8.484, 20.744], [8.734, 5.206, 12.953], [9.265, 0.69, 15.514], [5.5, 3.233, 20.74], [0.258, 5.718, 22.515], [1.996, 1.759, 22.126], [6.067, 4.541, 16.68], [3.846, 8.438, 16.458], [7.405, 8.078, 16.852], [7.782, 3.402, 15.03], [0.251, 9.599, 21.02], [0.245, 0.464, 22.495], [9.002, 7.016, 22.14], [9.526, 3.664, 14.034], [7.249, 4.352, 21.037], [0.54, 10.455, 16.325], [3.747, 2.907, 22.555], [0.254, 8.162, 22.553], [9.07, 4.073, 17.142], [0.114, 2.328, 15.397], [0.878, 8.764, 12.332], [4.352, 8.05, 14.634], [7.321, 3.095, 16.955], [2.69, 6.361, 13.911], [9.188, 0.543, 18.68], [3.559, 2.4, 14.621], [2.152, 2.006, 17.121], [6.551, 5.074, 14.792]]}, "structure_after_r2SCAN": {"cell_angstrom": [10.5, 10.5, 28.0], "elements": "Si O O Si O O O O O O O O O O Si O O O O Si O Si O Si O O O Si O O Si O Si Si O O O O O Si O O Si Si Si Si Si O O O O O O Si Si O O O Si Si Si Si O O O O O O Si Si O O O O O Hf O O Hf Hf O O O Hf Hf O Hf O Hf O O Hf O O O O O O O O O O Hf Hf O Hf O Hf Hf Hf O O Hf O O O O O O O O Hf O O O O O O Hf O O Hf O Hf Hf O Hf O Hf Hf Hf O O O O O Sc O Ga O Ga O O Sc", "tags": "0110000011001011011111110101001001100110111010111110011011000011000001101222211212122212221112222212212111211111211122111211212112221111222121221111111111", "positions_angstrom": [[5.218, 5.362, 8.205], [0.886, 6.106, 12.159], [8.383, 3.63, 9.527], [4.324, 3.213, 6.316], [1.137, 1.319, 6.131], [6.629, 0.207, 6.334], [0.399, 10.289, 8.286], [4.559, 6.758, 7.646], [3.278, 3.092, 10.057], [1.653, 0.83, 13.103], [2.836, 3.386, 5.674], [2.194, 7.564, 6.861], [0.885, 8.599, 10.272], [7.838, 1.337, 8.451], [1.729, 2.949, 9.591], [9.444, 5.877, 10.34], [4.456, 1.588, 6.444], [8.858, 9.022, 9.756], [5.247, 4.615, 13.698], [8.498, 0.53, 12.151], [5.391, 5.803, 9.778], [4.448, 9.793, 9.627], [4.088, 0.549, 10.611], [4.502, 2.155, 10.598], [0.028, 6.51, 5.713], [10.093, 0.188, 11.815], [10.154, 7.907, 7.867], [9.771, 6.177, 11.884], [5.563, 3.87, 5.44], [4.366, 4.037, 7.738], [0.695, 1.434, 11.938], [4.326, 9.26, 6.493], [7.028, 4.199, 6.141], [9.614, 4.663, 9.289], [9.465, 7.781, 12.063], [3.38, 8.829, 8.858], [7.637, 2.713, 6.35], [5.401, 8.65, 10.262], [2.963, 8.684, 12.354], [1.472, 2.885, 6.41], [2.734, 4.192, 12.755], [7.234, 7.19, 11.033], [5.642, 7.113, 10.749], [0.607, 7.782, 6.543], [1.839, 5.42, 13.328], [0.201, 0.11, 6.664], [8.258, 8.427, 11.128], [4.757, 2.576, 12.12], [8.541, 1.032, 13.681], [7.67, 9.655, 12.008], [4.87, 6.896, 12.143], [1.792, 2.91, 8.002], [9.182, 0.542, 6.353], [4.16, 3.532, 13.277], [7.498, 2.283, 9.711], [9.522, 5.233, 7.763], [5.89, 2.528, 9.803], [1.258, 1.644, 10.448], [10.381, 8.952, 9.099], [7.81, 1.194, 6.849], [5.103, 0.162, 6.886], [3.623, 8.076, 7.432], [0.562, 4.069, 9.775], [7.949, 1.619, 11.12], [5.194, 0.178, 8.493], [0.514, 9.245, 5.829], [6.644, 5.122, 7.436], [0.252, 3.848, 5.937], [9.777, 5.136, 6.175], [3.834, 7.627, 13.166], [0.715, 8.405, 14.214], [8.309, 4.967, 5.454], [9.735, 7.197, 16.961], [5.895, 8.595, 20.501], [5.896, 5.876, 20.316], [2.398, 7.13, 21.898], [2.397, 5.877, 20.316], [6.318, 2.067, 17.426], [9.239, 5.706, 18.202], [5.893, 1.875, 21.89], [7.826, 10.086, 18.639], [4.143, 0.582, 22.254], [0.516, 9.859, 18.604], [7.644, 9.713, 20.787], [0.645, 4.468, 20.804], [2.392, 3.35, 20.508], [2.677, 6.021, 18.089], [7.641, 3.022, 22.324], [9.392, 1.875, 21.892], [9.394, 3.353, 20.511], [8.818, 1.564, 16.979], [2.398, 1.284, 14.994], [4.55, 6.944, 17.541], [7.644, 8.277, 22.32], [2.388, 0.627, 20.303], [9.399, 5.881, 20.323], [9.391, 0.628, 20.304], [2.397, 8.597, 20.5], [3.294, 10.348, 16.089], [0.642, 3.022, 22.326], [5.893, 0.624, 20.302], [4.132, 4.706, 18.724], [4.144, 4.465, 20.797], [0.528, 8.507, 16.071], [0.684, 4.962, 18.661], [5.901, 5.541, 18.139], [4.146, 8.279, 22.319], [2.158, 0.515, 18.036], [6.014, 0.359, 18.158], [0.888, 3.466, 17.086], [7.251, 7.026, 15.152], [9.083, 9.445, 15.858], [5.895, 7.129, 21.899], [2.236, 7.846, 17.014], [2.271, 4.842, 16.682], [4.059, 10.149, 18.586], [7.641, 0.58, 22.259], [4.148, 5.834, 22.271], [0.57, 1.941, 18.441], [6.033, 9.341, 16.751], [10.427, 2.767, 12.402], [4.146, 9.713, 20.783], [7.465, 6.929, 18.15], [7.652, 4.439, 18.722], [7.646, 5.834, 22.277], [0.77, 4.945, 14.44], [9.396, 8.6, 20.509], [8.901, 5.284, 12.934], [9.552, 0.794, 15.366], [5.895, 3.349, 20.505], [0.653, 5.834, 22.28], [2.391, 1.875, 21.891], [6.42, 4.684, 16.442], [4.172, 8.582, 16.337], [7.728, 8.15, 16.575], [8.032, 3.429, 14.861], [0.646, 9.715, 20.785], [0.64, 0.58, 22.26], [9.398, 7.132, 21.905], [9.78, 3.749, 13.956], [7.644, 4.467, 20.802], [0.851, 10.565, 16.117], [4.142, 3.023, 22.32], [0.65, 8.278, 22.319], [9.437, 4.216, 16.86], [0.427, 2.405, 15.21], [1.036, 8.815, 12.227], [4.561, 8.234, 14.486], [7.636, 3.226, 16.764], [2.868, 6.513, 13.862], [9.58, 0.678, 18.465], [3.759, 2.523, 14.475], [2.482, 2.128, 16.9], [6.88, 5.173, 14.509]]}, "run_times": ["melt and quench of 2 cells with the learned potential PET-MAD, 64 runs (154 atoms): 1,962 to 5,348 s each on 4 vCPUs (AMD EPYC, Intel Xeon).", "r²SCAN relaxation, 128 runs (154 atoms): 89 to 797 s each on 16 vCPUs (AMD EPYC, Intel Xeon).", "HSE06 single point, 4 runs (154 atoms): 390 to 873 s each on 16 vCPUs (AMD EPYC, Intel Xeon)."]}